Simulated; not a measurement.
{"formula": "C12H6O2Br4", "space_group": "C2", "property": "band gap", "method": {"name": "HSE06, without phonons or spin–orbit coupling, but for the values that name the coupling", "program": "dft", "known_error": ""}, "notes": ["Coordinates of k are in the reciprocal axes of the conventional cell."], "structure": {"cell": {"a": 23.416, "b": 3.842, "c": 7.533, "beta": 108.19}, "sites": [["C", "4c", 0.0308, 0, 0.4939], ["C", "4c", 0.0425, 0.1214, 0.3338], ["C", "4c", 0.0783, 0.8731, 0.6422], ["C", "4c", 0.1006, 0.1179, 0.3243], ["C", "4c", 0.1357, 0.8643, 0.6278], ["C", "4c", 0.1486, 0.9863, 0.4698], ["H", "4c", 0.0064, 0.2254, 0.218], ["H", "4c", 0.0702, 0.7737, 0.7668], ["H", "4c", 0.2319, 0.8615, 0.5578], ["O", "4c", 0.204, 0.9816, 0.4519], ["Br", "4c", 0.1175, 0.298, 0.1124], ["Br", "4c", 0.1999, 0.6744, 0.8243]], "relaxed_in": "r²SCAN+rVV10", "starting_structure": "a measured one from the Crystallography Open Database"}, "values": {"band_gap_eV": 4.0, "gap_type": "indirect", "valence_top_at": "zone-boundary point k = (1, 0, 0)", "conduction_bottom_at": "zone-boundary point k = (0.5, 0.5, 0)", "least_direct_gap_eV": 4.09, "least_direct_gap_at": "zone-boundary point k = (1, 0, 0)", "band_gap_with_spin_orbit_eV": 3.99}, "ground_state": {"method": "r²SCAN+rVV10", "program": "dft", "energy_above_hull_meV_per_atom": 241, "band_gap_eV": 3.25, "magnetic_order": "none"}, "notes_on_the_results": {"notes": ["The gap with spin–orbit coupling is HSE06's, less the 0.01 eV that the coupling takes from the gap in r²SCAN on this structure."]}, "run_times": {"this_property": ["HSE06 single point with band energies (24 atoms, 15 k-points, bands at 5 k-points): 21 s on 16 vCPUs (AMD EPYC).", "r²SCAN single point (24 atoms, 36 k-points): 12 s on 4 vCPUs (AMD EPYC).", "r²SCAN single point (24 atoms, 120 k-points): 11 s on 16 vCPUs (AMD EPYC).", "r²SCAN single point with band energies, 2 runs (24 atoms, 36 k-points): 9 s (bands at 27 k-points) and 12 s (bands at 75 k-points) on 16 vCPUs (AMD EPYC).", "r²SCAN single point with band energies (24 atoms, 36 k-points, bands at 15 k-points): 18 s on 4 vCPUs (AMD EPYC).", "r²SCAN+SOC single point with band energies (24 atoms, 36 k-points, with a search for the band edges over many further k-points): 50 s on 16 vCPUs (AMD EPYC).", "Together these used 29 vCPU-minutes.", "Of these, the runs added for a study of the band edges with spin–orbit coupling (methods run: r²SCAN, r²SCAN+SOC) used 24 vCPU-minutes.", "A calculation may also rest on runs that weren't added for it."]}}